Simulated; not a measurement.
{"formula": "K3Ho2YSe6", "space_group": "C2/m", "property": "effective masses", "method": {"name": "r²SCAN+rVV10 without spin–orbit coupling or phonons, as the bare bands' conductivity masses, averaged over each edge's carriers at 300 K", "program": "Our DFT code and BoltzTraP2 26.3.1", "known_error": "We have no test with 4f electrons in the core, and in our tests against HSE06 with spin–orbit coupling, r²SCAN's mean masses were 8% off for the electrons of 12 semiconductors and 13% off for the holes of nine, which were mostly too light."}, "notes": ["A carrier's mass is the harmonic mean over directions.", "The distance to the next band is the least at one k-point, among the states within 0.1 eV of the edge.", "Real 4f levels, which are left out, can lie within the gap, and then take the place of a band edge.", "Spin–orbit coupling splits a degenerate valence top, and can make the holes' density-of-states mass lighter.", "Coordinates of k are in the reciprocal axes of the conventional cell.", "The remaining notes are on the crystal's structure and ground state.", "Ho is calculated as trivalent, with its 4f electrons held in the core, so their moment and levels are left out. Its PAW file is pslibrary's, regenerated with an added f projector that was set by agreement with VASP.", "The gap in r²SCAN+rVV10 is usually too narrow, but the 4f levels that are left out, above all Pr's and Tb's, can really lie inside a wide gap, and make the real one narrower still."], "values": {"electron_mass_mₑ": 0.52, "electron_masses_by_direction_mₑ": {"along a": 0.46, "along b": 0.46, "normal to the ab plane": 0.72}, "electron_density_of_states_mass_mₑ": 1.4, "effective_density_of_conduction_states_at_300_K_per_cm3": 4e+19, "conduction_bottom_at": "zone-boundary point k = (0, 1, 0)", "distance_to_the_next_conduction_band_eV": 0.38, "hole_mass_mₑ": 0.69, "hole_masses_by_direction_mₑ": {"along a": 0.5, "along b": 0.5, "normal to the ab plane": 3.0}, "hole_density_of_states_mass_mₑ": 1.4, "effective_density_of_valence_states_at_300_K_per_cm3": 4e+19, "valence_top_at": "Γ", "distance_to_the_next_valence_band_eV": 0.0}, "structure": {"cell": {"a": 7.201, "b": 12.472, "c": 7.923, "beta": 107.64}, "sites": [["K", "2a", 0, 0, 0], ["K", "4g", 0, 0.3337, 0], ["Ho", "4h", 0, 0.1667, 0.5], ["Y", "2d", 0, 0.5, 0.5], ["Se", "4i", 0.2339, 0, 0.707], ["Se", "8j", 0.2366, 0.3325, 0.7072]], "relaxed_in": "r²SCAN+rVV10", "starting_structure": "a calculated one from the Alexandria database"}, "ground_state": {"method": "r²SCAN+rVV10", "program": "our DFT code", "energy_above_hull_meV_per_atom": 0, "magnetic_order_without_4f_moments": "none"}, "notes_on_the_results": {"notes": ["Two bands meet at the valence top, to within 5 meV."]}, "run_times": {"this_property": ["Our DFT code, r²SCAN+rVV10 single point with band energies, 6 runs (12 atoms, 30 k-points): from 12 s (bands at 53 k-points) to 46 s (bands at 320 k-points) on 16 vCPUs (Intel Xeon), summing to 3.2 min.", "BoltzTraP2, band interpolation and Boltzmann transport (12 atoms, 6 bands, 776 irreducible k-points): 25 s on 4 vCPUs (AMD EPYC).", "Together these used 52 vCPU-minutes."]}}